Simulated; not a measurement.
{"formula": "BiPd2Te3", "space_group": "P-3m1", "property": "band gap", "method": {"name": "HSE06, without phonons or spin–orbit coupling", "program": "dft", "known_error": "In our tests HSE06 closed several narrow gaps, of up to 0.3 eV, and an optical one of 0.75 eV. A zero can also be false where the real crystal has a lower symmetry."}, "notes": ["The calculation keeps the crystal's symmetry, so it could miss a gap that needs orbitals or charges to order, or atoms to pair."], "structure": {"cell": {"a": 8.133, "c": 5.26}, "sites": [["Bi", "2d", "1/3", "2/3", 0.3029], ["Pd", "1a", 0, 0, 0], ["Pd", "3e", 0.5, 0, 0], ["Te", "6i", 0.1719, 0.8281, 0.7458]], "relaxed_in": "r²SCAN+rVV10", "starting_structure": "a calculated one from the Alexandria database"}, "values": {"band_gap_eV": 0.0, "band_gap_with_spin_orbit_eV": null}, "ground_state": {"method": "r²SCAN+rVV10", "program": "dft", "energy_above_hull_meV_per_atom": 22, "band_gap_eV": 0.0, "band_gap_with_spin_orbit_eV": 0.0, "magnetic_order": "none"}, "notes_on_the_results": {"notes": ["HSE06 with spin–orbit coupling wasn't run, since so plain a metal would have no gap with it either."]}, "run_times": {"this_property": ["HSE06 single point with band energies (12 atoms, 60 k-points, bands at 12 k-points): 46 s on 16 vCPUs (AMD EPYC).", "HSE06 single point (12 atoms, 60 k-points): 25 s on 16 vCPUs (AMD EPYC).", "Together these used 19 vCPU-minutes."]}}